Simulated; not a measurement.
{"formula": "TlH2SCl", "space_group": "Pmma", "property": "Bader charges", "method": {"name": "r²SCAN+rVV10, with Bader's analysis of the density", "program": "our DFT code", "known_error": "In our tests on over 100 crystals, our DFT code's and VASP's mean charges of an element differed by 0.01 e in the median, and by about 0.3 e at most, in perchlorates, where our DFT code's match a calculation with all the electrons."}, "notes": ["A Bader charge is not an oxidation state: in a salt it's usually smaller, and in an alloy it also counts how the atoms share the space.", "Our own script averages the atoms' charges, and gives any maximum of the density on a bond between two like atoms of a non-metal or metalloid to those atoms.", "The values leave out spin–orbit coupling.", "The remaining notes are on the crystal's structure and ground state.", "Without spin–orbit coupling, the gap in r²SCAN+rVV10 of a halide of Tl or Pb is typically about 10% too narrow.", "With spin–orbit coupling a gap in r²SCAN+rVV10 is usually too narrow, so it needn't be nearer the real one than the gap without."], "caution": "The crystal's structure or ground state is in some doubt; see the notes after the results.", "values": {"mean_charges_e": {"Tl": 0.73, "H": 0.06, "S": -0.12, "Cl": -0.72}, "mean_basin_volumes_Å3": {"Tl": 32.1, "H": 6.0, "S": 31.1, "Cl": 31.8}}, "structure": {"cell": {"a": 8.838, "b": 4.514, "c": 5.739}, "sites": [["Tl", "2a", 0, 0, 0], ["H", "4k", 0.25, 0.2166, 0.393], ["S", "2e", 0.25, 0, 0.5568], ["Cl", "2f", 0.25, 0.5, 0.0429]], "relaxed_in": "r²SCAN+rVV10", "starting_structure": "a calculated one, made by putting other elements into a structure from the Materials Project or the Crystallography Open Database and relaxing it with the learned potential PET-OMat"}, "ground_state": {"method": "r²SCAN+rVV10", "program": "our DFT code", "energy_above_hull_meV_per_atom": 51, "magnetic_order": "none"}, "notes_on_the_results": {"notes": ["The basins leave out 7% of the cell, where the density is under 0.001 electrons per bohr³.", "The remaining notes are on the crystal's structure and ground state.", "The crystal's relaxation moved far from the starting structure."]}, "run_times": {"this_property": ["Our DFT code, r²SCAN+rVV10 single point with Bader charges (10 atoms, 180 k-points): 24 s on 4 vCPUs (Intel Xeon)."]}}